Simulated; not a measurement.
{"formula": "SrTiO3", "space_group": "Pm-3m", "property": "surface energy and band edges", "of": {"face": "(1 1 0)", "termination": "half a plane of O, with SrTiO at 1.38 Å beneath it as cut"}, "method": {"name": "r²SCAN on a slab, with HSE06 for the band edges that are marked so", "program": "dft", "known_error": "In our tests on ten faces, ionisation energies were on average 0.4 eV off in HSE06 and 0.8 in r²SCAN, and up to 1.1 and 1.7 too low (MgO), and seven faces' affinities 0.3 and 0.4 eV off on average, and up to 0.9 and 1.2; the surface energy is untested."}, "notes": ["The cut leaves half of one plane on each side, and a face that ends in a whole plane can have very different values.", "The cut breaks 27.8 Sr–O (2.76 Å) and 9.3 Ti–O (1.95 Å) bonds per nm², for the two new faces together.", "The slab is bare and stoichiometric. A learned potential (PET-OMat) chose its cut and starting positions, from which r²SCAN relaxed it, with its middle held. A reconstruction may have been missed.", "The remaining notes are on the crystal's structure and ground state.", "The gap in r²SCAN is typically 20 to 30% too narrow, by our tests."], "caution": "Some of these results are doubtful; see the notes after them.", "structure": {"cell": {"a": 3.907}, "sites": [["Sr", "1a", 0, 0, 0], ["Ti", "1b", 0.5, 0.5, 0.5], ["O", "3c", 0, 0.5, 0.5]], "relaxed_in": "r²SCAN", "starting_structure": "a measured one from the Crystallography Open Database", "slab": {"atoms": 40, "thickness_A": 22.1, "surface_cell": {"a": 3.91, "b": 5.53, "gamma": 90.0}}}, "values": {"surface_energy_J_per_m2": 1.26, "ionisation_energy_eV": 6.38, "electron_affinity_eV": 4.12, "ionisation_energy_hse06_eV": 7.1, "electron_affinity_hse06_eV": 3.76, "gap_at_face_eV": 2.26, "tensile_surface_stress_averaged_over_directions_N_per_m": 0.2, "outer_atoms_move_out_from_slab_middle_A": {"O": -0.33}}, "measured": ["Measured on SrTiO3 (Pm-3m): electron affinity 3.9 eV.", "Measured on SrTiO3 (perovskite, Pm-3m): electron affinity 4.1 eV.", "Measured on SrTiO3 (cubic perovskite, Pm-3m): ionisation energy 7.5 eV ((001) face, photoelectron spectroscopy)."], "ground_state": {"method": "r²SCAN", "program": "dft", "energy_above_hull_meV_per_atom": 0, "magnetic_order": "none"}, "notes_on_the_results": {"notes": ["The surface stress isn't converged with thickness: a thinner slab gives -0.3 N/m."]}, "run_times": {"this_property": ["The learned potential PET-OMat, first guess at the structure, which DFT may not use (5 atoms): 10 s on 4 vCPUs (AMD EPYC).", "The learned potential PET-OMat, screening and relaxations of candidate slabs, 3 runs (at most 128 atoms): from 1.7 min (1 face) to 3.1 min (7 faces) on 16 vCPUs, summing to 6.6 min.", "r²SCAN single point, 12 runs: from 2 s (5 atoms, 216 k-points) to 3.7 min (40 atoms, 18 k-points, cell with vacuum) on 4 vCPUs, summing to 10 min.", "r²SCAN single point, 5 runs (cell with vacuum): from 16 s (60 atoms, 4 k-points) to 4.2 min (90 atoms, 9 k-points) on 16 vCPUs, summing to 6.2 min.", "r²SCAN relaxation in a fixed cell (20 atoms, 25 k-points, cell with vacuum, 5 steps): 31 s on 4 vCPUs (AMD EPYC).", "r²SCAN relaxation in a fixed cell, 7 runs (cell with vacuum): from 24 s (30 atoms, 25 k-points, 5 steps) to 23 min (90 atoms, 6 k-points, 10 steps) on 16 vCPUs, summing to 43 min.", "r²SCAN single point with band energies, 4 runs (cell with vacuum): from 44 s (30 atoms, 36 k-points, bands at 23 k-points) to 9.0 min (90 atoms, 9 k-points, bands at 16 k-points) on 16 vCPUs, summing to 16 min.", "r²SCAN single point with band energies, 2 runs (5 atoms, bands at 1 k-point): 4 s (128 k-points) and 4 s (108 k-points) on 4 vCPUs (Intel Xeon).", "HSE06 single point, 5 runs: from 3 s (5 atoms, 128 k-points) to 70 min (60 atoms, 4 k-points, cell with vacuum) on 16 vCPUs, summing to 83 min.", "Together these used 42 vCPU-hours.", "These runs were for 4 cuts of its faces together."]}}